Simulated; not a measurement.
{"formula": "NbSbO5", "space_group": "C2/c", "property": "random alloy", "of": {"alloy": "(Nb1-xSbx)2O5", "x": 0.5}, "method": {"name": "r²SCAN on a special quasirandom cell of 112 atoms, at 0 K and without the entropy of mixing; the gap is HSE06's without spin–orbit coupling, self-consistent on one k-point, plus what a dense mesh adds in the end members, and with degenerate band edges averaged", "program": "The DFT code, and icet 4.0 for the arrangement", "known_error": "In our tests on seven alloys with a gap and no moments, whose interaction parameters were between 0 and 0.25 eV, those lay 0.03 eV from measured or fitted values on average, usually above."}, "notes": ["The distances are means over each shared site's 6 nearest atoms.", "The formation energy is relative to rhombohedral Sb, bcc Nb and O₂ molecules."], "structure": {"cell": {"a": 12.847, "b": 4.829, "c": 5.481, "beta": 103.75}, "sites": [[{"Nb": 0.5, "Sb": 0.5}, "8f", 0.1389, 0.252, 0.2755], ["O", "4e", 0, 0.0942, 0.25], ["O", "8f", 0.1069, 0.4333, 0.9645], ["O", "8f", 0.2035, 0.0749, 0.6246]], "relaxed_in": "r²SCAN", "starting_structure": "one between the relaxed Nb2O5 and Sb2O5, both begun in the structure of Nb2O5, which is a measured one from the Crystallography Open Database"}, "values": {"band_gap_eV": null, "end_members_gaps_in_this_structure_eV": {"Nb2O5": 4.07, "Sb2O5": 2.33}, "mixing_energy_meV_per_atom": -13.1, "interaction_parameter_eV_per_shared_site": -0.184, "formation_energy_eV_per_atom": -2.165, "density_g_per_cm3": 5.93, "volume_Å3_per_atom": 11.79, "volume_above_vegards_law_percent": -0.1, "mean_nearest_neighbour_distances_Å": {"Nb–O": 2.01, "Sb–O": 1.99}}, "ground_state": {"method": "r²SCAN", "program": "dft", "energy_above_hull_meV_per_atom": 15}, "notes_on_the_results": {"notes": ["Its gap in HSE06 has no value. Taken as they stand, this cell's levels give 3.78 eV, but that is 0.6 eV above the line between the end members' gaps, and so small a cell probably lacks the clusters that would narrow it.", "Among measured and predicted phases the hull is of NbSbO5 (P-1), and lies 28 meV per atom below the end members in this structure, from which the mixing energy is taken.", "The structure is the supercell's average, in Nb2O5's symmetry, and the atoms lie up to 0.15 Å from its sites. A learned potential took the relaxation's first steps, and DFT finished it.", "The crystal lies 15 meV per atom above another structure of this formula, one from our own calculations in space group P-1. That structure has a formation energy of −2.180 eV per atom and 11.9 Å³ per atom, and is listed with 14 atoms in its primitive cell. On its own mesh of k-points, that structure's gap is 3.1 eV in r²SCAN."]}, "run_times": {"this_property": ["r²SCAN single point, 2 runs (14 atoms): 7 s (60 k-points, spin-polarised) and 11 s (240 k-points) on 4 vCPUs (AMD EPYC).", "r²SCAN relaxation (14 atoms, 60 k-points, 6 steps): 4 s on 16 vCPUs (AMD EPYC).", "r²SCAN single point with band energies (14 atoms, 60 k-points, bands at 135 k-points): 5 s on 16 vCPUs (AMD EPYC).", "r²SCAN single point with band energies, 2 runs (14 atoms, 60 k-points): 5 s (bands at 27 k-points) and 6 s (bands at 42 k-points) on 4 vCPUs (AMD EPYC).", "The learned potential PET-MAD, first guess at the structure, which DFT may not use (14 atoms): 15 s on 4 vCPUs (Intel Xeon).", "r²SCAN single point, 5 runs (14 atoms): from 9 s (64 k-points) to 17 s (240 k-points) on 4 vCPUs (AMD EPYC), summing to 62 s.", "r²SCAN relaxation, 2 runs: 8 s (14 atoms, 60 k-points, 7 steps) and 90 s (112 atoms, 2×2×2 k-mesh, 6 steps) on 16 vCPUs.", "r²SCAN relaxation, 2 runs (14 atoms, 48 k-points): 9 s (2 steps) and 20 s (7 steps) on 4 vCPUs (AMD EPYC).", "r²SCAN single point with band energies, 2 runs: 9 s (14 atoms, 60 k-points, bands at 135 k-points) and 40 s (112 atoms, 1 k-point, bands at 9 k-points) on 16 vCPUs (AMD EPYC).", "r²SCAN single point with band energies, 3 runs (14 atoms): from 6 s (8 k-points, bands at 7 k-points) to 7 s (60 k-points, bands at 15 k-points) on 4 vCPUs (AMD EPYC), summing to 19 s.", "The learned potential PET-MAD, relaxations of the shaken end members, with the choice of their supercell (112 atoms): 57 s on 4 vCPUs (AMD EPYC).", "HSE06 single point with band energies, 4 runs (14 atoms, bands at 7 k-points): from 14 s (36 k-points) to 21 s (8 k-points) on 16 vCPUs (AMD EPYC), summing to 75 s.", "icet and the learned potential PET-MAD, search for a special quasirandom structure, and its relaxation to start DFT from (112 atoms): 1.7 min on 4 vCPUs (AMD EPYC).", "r²SCAN+SOC single point with band energies, 2 runs (14 atoms, 8 k-points, bands at 7 k-points): 14 to 15 s each on 4 vCPUs (AMD EPYC).", "HSE06 single point with unfolded bands (112 atoms, 1 k-point, bands at 7 k-points): 43 min on 16 vCPUs (AMD EPYC).", "Together these used 13 vCPU-hours.", "Its runs, timed or not, include those on its pure end members."]}}